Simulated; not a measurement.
{"formula": "C14H4N4F6", "space_group": "P-1", "property": "effective masses", "method": {"name": "r²SCAN+rVV10 without spin–orbit coupling or phonons, as the bare bands' conductivity masses, averaged over each edge's carriers at 300 K", "program": "The DFT code and BoltzTraP2 26.3.1", "known_error": "We have no test on crystals of molecules or on bands as narrow as its electrons', whose masses depend strongly on the functional, and whose real carriers often hop as small polarons."}, "notes": ["A carrier's mass is the harmonic mean over directions.", "The distance to the next band is the least at one k-point, among the states within 0.1 eV of the edge.", "Values are capped at 50 mₑ. A heavier mass is only rough, and the interpolation's noise can make it far too light.", "Coordinates of k are in the reciprocal axes of the conventional cell.", "The remaining notes are on the crystal's structure and ground state.", "In a crystal of molecules, the gap in r²SCAN+rVV10 was typically 35 to 45% narrower than by G₀W₀ in our tests."], "caution": "Some of these results are doubtful; see the notes after them.", "structure": {"cell": {"a": 4.58, "b": 8.364, "c": 8.471, "alpha": 105.83, "beta": 103.53, "gamma": 99.4}, "sites": [["C", "2i", 0.0067, 0.2089, 0.4612], ["C", "2i", 0.0465, 0.0425, 0.4462], ["C", "2i", 0.1358, 0.7121, 0.4146], ["C", "2i", 0.1848, 0.9643, 0.3231], ["C", "2i", 0.2301, 0.7963, 0.3115], ["C", "2i", 0.2243, 0.2032, 0.2463], ["C", "2i", 0.3252, 0.3037, 0.1351], ["H", "2i", 0.1627, 0.5835, 0.4047], ["H", "2i", 0.3387, 0.7381, 0.2174], ["N", "2i", 0.1013, 0.2902, 0.3592], ["N", "2i", 0.2737, 0.0473, 0.2204], ["F", "2i", 0.0922, 0.3628, 0.0609], ["F", "2i", 0.4224, 0.2114, 0.012], ["F", "2i", 0.4428, 0.5573, 0.7678]], "relaxed_in": "r²SCAN+rVV10", "starting_structure": "a measured one from the Crystallography Open Database"}, "values": {"electron_mass_mₑ": 7.1, "electron_masses_by_direction_mₑ": {"at 23° from a": 3.8, "at 15° from [101]": 8.5, "at 14° from the normal to the ac plane": 27}, "electron_density_of_states_mass_mₑ": 7.4, "effective_density_of_conduction_states_at_300_K_per_cm3": 5e+20, "conduction_bottom_at": "zone-boundary point k = (−0.5, 0.5, 0.5)", "distance_to_the_next_conduction_band_eV": 1.14, "hole_mass_mₑ": 2.4, "hole_masses_by_direction_mₑ": {"along b": 0.86, "at 10° from [10−1]": 15, "at 20° from the normal to the bc plane": "over 50"}, "hole_density_of_states_mass_mₑ": 7.5, "effective_density_of_valence_states_at_300_K_per_cm3": 5.2e+20, "valence_top_at": "zone-boundary point k = (0, 0.5, −0.5)", "distance_to_the_next_valence_band_eV": 0.41}, "ground_state": {"method": "r²SCAN+rVV10", "program": "dft", "energy_above_hull_meV_per_atom": 226, "magnetic_order": "none"}, "notes_on_the_results": {"notes": ["Holes, whose edge lies at the zone-boundary point k = (0, 0.5, −0.5): 0.86 mₑ along b, 15.2 at 10° from [10−1] and 270 at 20° from the normal to the bc plane, with a harmonic mean of 2.43. Their density-of-states mass, with all bands and valleys, is 7.50 mₑ. At the edge's own wavevector, the next band lies 0.60 eV lower. Among the states within 0.1 eV of the edge, that vertical distance falls to about 0.41 eV.", "HSE06 puts the valence top at zone-boundary point k = (0.5, 0, −0.5), so the holes' masses may differ from these."]}, "run_times": {"this_property": ["r²SCAN+rVV10 single point with band energies, 5 runs (28 atoms, 36 k-points): from 10 s (bands at 98 k-points) to 17 s (bands at 320 k-points) on 16 vCPUs (AMD EPYC), summing to 68 s.", "BoltzTraP2, band interpolation and Boltzmann transport (28 atoms, 3 bands, 622 irreducible k-points): 8 s on 4 vCPUs (AMD EPYC).", "Together these used 19 vCPU-minutes."]}}